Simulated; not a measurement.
{"formula": "Sc4CS2", "space_group": "Cmmm", "property": "Bader charges", "method": {"name": "r²SCAN, with Bader's analysis of the density", "program": "our DFT code", "known_error": "In our tests on over 100 crystals, our DFT code's and VASP's mean charges of an element differed by 0.01 e in the median, and by about 0.3 e at most, in perchlorates, where our DFT code's match a calculation with all the electrons."}, "notes": ["Sites are numbered by element in the order of the structure's list, and are given only where an element's atoms differ by 0.05 e or more.", "A Bader charge is not an oxidation state: in a salt it's usually smaller, and in an alloy it also counts how the atoms share the space.", "Our own script averages the atoms' charges, and gives any maximum of the density on a bond between two like atoms of a non-metal or metalloid to those atoms.", "Electrons between the atoms, as in an electride, count as an atom's unless the density has a maximum there."], "values": {"mean_charges_e": {"Sc": 1.45, "C": -2.31, "S": -1.75}, "charges_of_unlike_sites_e": {"Sc1": 1.37, "Sc2": 1.53}, "mean_basin_volumes_Å3": {"Sc": 14.3, "C": 19.3, "S": 26.1}}, "structure": {"cell": {"a": 7.232, "b": 10.105, "c": 3.526}, "sites": [["Sc", "4g", 0.2847, 0, 0], ["Sc", "4j", 0, 0.2755, 0.5], ["C", "2c", 0.5, 0, 0.5], ["S", "4e", 0.25, 0.25, 0]], "relaxed_in": "r²SCAN", "starting_structure": "a calculated one from the Alexandria database"}, "ground_state": {"method": "r²SCAN", "program": "our DFT code", "energy_above_hull_meV_per_atom": 38, "magnetic_order": "none"}, "run_times": {"this_property": ["Our DFT code, r²SCAN single point with Bader charges (7 atoms, 704 k-points): 21 s on 4 vCPUs (AMD EPYC)."]}}